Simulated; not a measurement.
{"formula": "CrPO4", "space_group": "P-1", "property": "altermagnetism and spin splitting", "method": {"name": "r²SCAN+U (U = 1 eV on Cr)", "program": "dft", "known_error": "Its classing of a given order agreed with a second analysis for all 137 antiferromagnets in our tests, so it is as sure as the calculated order and structure."}, "notes": ["These values belong to the calculated collinear order, which may well not be the real one, and another order would have others.", "The remaining notes are on the crystal's structure and ground state.", "In our tests on oxides, the gap in r²SCAN with a U missed measured ones by 0.5 eV on average, and was about as often too wide as too narrow.", "r²SCAN+U can choose the wrong magnetic order, or give one to a crystal that really has none."], "values": {"is_altermagnet": false, "largest_spin_moment_within_a_sphere_μB": 2.4}, "measured": ["Measured on CrPO4 (β, CrVO4 type, Cmcm): ordered moment 2.5 μB (for Cr, neutron diffraction).", "Measured on CrPO4 (Cmcm): ordered moment 2.55 μB (for Cr, 5 K, powder neutron diffraction)."], "structure": {"cell": {"a": 5.475, "b": 6.374, "c": 9.131, "alpha": 72.42, "beta": 80.69, "gamma": 76.93}, "sites": [["Cr", "2i", 0.1963, 0.0893, 0.1959], ["Cr", "2i", 0.2955, 0.1621, 0.5667], ["P", "2i", 0.1575, 0.7115, 0.5298], ["P", "2i", 0.3422, 0.8466, 0.9071], ["O", "2i", 0.0695, 0.8181, 0.3628], ["O", "2i", 0.1025, 0.2411, 0.3759], ["O", "2i", 0.1437, 0.762, 0.8535], ["O", "2i", 0.2399, 0.9273, 0.0476], ["O", "2i", 0.2696, 0.4685, 0.5654], ["O", "2i", 0.353, 0.8455, 0.5457], ["O", "2i", 0.3976, 0.3077, 0.0767], ["O", "2i", 0.4325, 0.0465, 0.7641]], "relaxed_in": "r²SCAN+U (U = 1 eV on Cr)", "starting_structure": "a calculated one from the Alexandria database"}, "ground_state": {"method": "r²SCAN+U", "program": "dft", "energy_above_hull_meV_per_atom": 73, "magnetic_order": "antiferromagnetic"}, "notes_on_the_results": {"notes": ["In the calculated order, spins are opposed in all of the Cr2–Cr2 pairs at 3.05 Å and in none of the Cr1–Cr2 pairs at 3.53 Å. An element's sites are numbered as they come in the structure. The real crystal's pattern can be another.", "It isn't an altermagnet, since a translation takes one spin's atoms to the other's, which makes the two spins' bands the same at every k-point. None of the orders that were searched is one.", "The remaining notes are on the crystal's structure and ground state.", "The crystal lies 73 meV per atom above another structure of this formula, a measured one (COD 1544344) in space group Imma."]}}